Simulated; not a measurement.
{"formula": "KMo3O9", "space_group": "C2/m", "property": "relaxed structure and ground state", "method": {"name": "BLYP", "program": "dft", "in_general": "The crystal is relaxed with density functional theory in a plane-wave PAW code, using BLYP, a GGA functional, with spin. DFT starts from a learned potential's guess (PET-MAD or PET-OMat) where that lies near the starting structure, and from the starting structure too where the guess goes far. A few collinear magnetic orders are tried wherever a moment survives, and the relaxation keeps the starting symmetry unless such an order lowers it. All this is at 0 K, for perfectly ordered crystals, without zero-point energy, spin–orbit coupling, a Hubbard U or long-range dispersion forces."}, "structure": {"cell": {"a": 16.105, "b": 7.714, "c": 6.552, "beta": 92.35}, "sites": [["K", "4i", 0.2085, 0, 0.8493], ["Mo", "4i", 0.3789, 0, 0.3749], ["Mo", "8j", 0.0563, 0.2403, 0.2609], ["O", "4g", 0, 0.2423, 0], ["O", "4i", 0.0344, 0, 0.2938], ["O", "4i", 0.2859, 0, 0.4962], ["O", "4i", 0.3513, 0, 0.1179], ["O", "4i", 0.4591, 0, 0.7018], ["O", "8j", 0.0792, 0.2673, 0.5773], ["O", "8j", 0.1568, 0.2299, 0.1889]], "relaxed_in": "BLYP", "starting_structure": "a measured one from the Crystallography Open Database", "before_relaxation": {"space_group": "C2/m", "cell": {"a": 14.299, "b": 7.737, "c": 6.394, "beta": 92.62}, "sites": [["K", "4i", 0.183, 0, 0.8351], ["Mo", "4i", 0.377, 0, 0.3594], ["Mo", "8j", 0.0601, 0.2396, 0.269], ["O", "4g", 0, 0.2415, 0], ["O", "4i", 0.0401, 0, 0.2951], ["O", "4i", 0.2739, 0, 0.4824], ["O", "4i", 0.3473, 0, 0.0967], ["O", "4i", 0.4615, 0, 0.6897], ["O", "8j", 0.0835, 0.2622, 0.5911], ["O", "8j", 0.1726, 0.2412, 0.2037]]}}, "values": {"volume_Å3_per_atom": 15.64, "density_g_per_cm3": 3.85, "formation_energy_eV_per_atom": -2.158, "band_gap_eV": 0.65, "least_direct_gap_eV": 0.65, "magnetic_order": "none"}, "measured": ["Measured at an unlisted temperature: a = 14.299 Å, b = 7.737 Å, c = 6.394 Å and β = 92.62° (Zeitschrift für Naturforschung B 32, 365, 1977; COD 7221173). The relaxed volume is 15.1% larger. In the measured cell, the relaxed fractional coordinates put the farthest atom 0.37 Å from its measured place."], "notes_on_the_results": {"notes": ["Relaxed KMo₃O₉: space group C2/m, 26 atoms in the primitive cell, 15.64 Å³ per atom, 3.85 g/cm³", "Neighbours: K has 8 O at 2.67 to 3.39 Å [5 more O at 3.98 to 4.00 Å]. Mo1 has 6 O (2 at 1.72, 2 at 1.94 and 2 at 2.46 to 2.68 Å, the nearest two 105° apart) [MoO₆ octahedron, uneven bonds, angles 71 to 105°]. Mo2 has 6 O (5 at 1.70 to 2.10 and 1 at 2.47 Å) [MoO₆ octahedron, uneven bonds, angles 72 to 102°]. O1 and O2 have 2 Mo at 1.90 Å (154 to 179° apart). O3 and O4 have 1 Mo at 1.72 Å and 1 K at 2.67 to 2.84 Å. O5 has 4 Mo (2 at 2.03, 1 at 2.46 and 1 at 2.68 Å, the nearest two 160° apart). O6 has 3 Mo (1 at 1.94, 1 at 2.10 and 1 at 2.47 Å, the nearest two 107° apart) and 1 K at 3.39 Å. O7 has 1 Mo at 1.70 Å and 2 K at 2.99 and 3.03 Å. The shortest Mo–Mo distance is 3.25 Å.", "Formation energy: −2.158 eV per atom, from bcc K (space group Im-3m), bcc Mo (space group Im-3m) and O₂ molecules.", "Magnetism: no moments. No lower state came from starting with parallel or opposed spins.", "Band gap (BLYP): 0.65 eV, direct, at the zone-boundary point k = (0.5, 0.5, 0). The conduction bands are as low at a point near k = (0.07, 0.5, −0.23), to within 0.01 eV. Here k is in the reciprocal axes of the conventional cell."]}, "run_times": {"this_calculation": ["The learned potential PET-MAD, first guess at the structure, which DFT may not use (26 atoms): 11 s on 4 vCPUs (Intel Xeon).", "BLYP single point, 3 runs (26 atoms): from 6 s (36 k-points, light settings) to 18 s (36 k-points, spin-polarised, light settings) on 4 vCPUs (AMD EPYC), summing to 41 s.", "BLYP single point, 2 runs (26 atoms): 10 s (90 k-points) and 15 s (128 k-points) on 16 vCPUs (AMD EPYC).", "BLYP relaxation, 2 runs (26 atoms): 16 s (48 k-points, 7 steps) and 18 s (30 k-points, 11 steps) on 16 vCPUs.", "BLYP single point with band energies, 2 runs (26 atoms, 60 k-points): 9 s (bands at 53 k-points) and 12 s (bands at 104 k-points) on 16 vCPUs (AMD EPYC).", "Together these used 25 vCPU-minutes."]}}